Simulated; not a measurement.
{"formula": "Y4PtZn2Al", "space_group": "R-3m", "property": "electric field gradients and quadrupole couplings", "method": {"name": "r²SCAN", "program": "dft", "known_error": "These runs use's own PAW data, which differ from the ground state's."}, "notes": ["The gradients are for atoms at rest. Vzz is the tensor's principal value of largest size. A coupling is the size of eQVzz/h, for the isotope's tabulated quadrupole moment Q (Stone, IAEA, INDC(NDS)-0833, 2021). A site's number counts its element's sites in the structure's order.", "Spin–orbit coupling is left out, which can move the gradients at and beside Pt. In our tests it moved some heavy elements' by next to nothing, and Bi's in Bi₂Se₃ by over half.", "We haven't compared a gradient at Pt with measurement, so the known error doesn't cover it."], "caution": "Some of these results are doubtful; see the notes after them.", "values": {"sites": {"Y1": {"Vzz_1e21_V_per_m2": -1.92, "asymmetry": 0.0}, "Y2": {"Vzz_1e21_V_per_m2": 2.3, "asymmetry": 0.0}, "Pt": {"Vzz_1e21_V_per_m2": 9.24, "asymmetry": 0.0, "Vzz_axis": "along c (towards a neighbouring Y)"}, "Zn": {"Vzz_1e21_V_per_m2": 0.83, "asymmetry": 0.0, "isotope": "67Zn", "quadrupole_coupling_size_MHz": 2.46, "highest_NQR_line_MHz": 0.737}, "Al": {"Vzz_1e21_V_per_m2": -0.6, "asymmetry": 0.0, "isotope": "27Al", "quadrupole_coupling_size_MHz": 2.12, "highest_NQR_line_MHz": 0.636}}}, "structure": {"cell": {"a": 5.026, "c": 24.531}, "sites": [["Y", "6c", 0, 0, 0.12], ["Y", "6c", 0, 0, 0.3709], ["Pt", "3a", 0, 0, 0], ["Zn", "6c", 0, 0, 0.2431], ["Al", "3b", 0, 0, 0.5]], "relaxed_in": "r²SCAN", "starting_structure": "a calculated one from the Alexandria database"}, "ground_state": {"method": "r²SCAN", "program": "dft", "energy_above_hull_meV_per_atom": 24, "magnetic_order": "none"}, "notes_on_the_results": {"notes": ["By Löwdin's projections in the DFT code, Pt's d orbitals hold 9.00 electrons, and dxy + dx²−y² − (dxz + dyz)/2 − dz² is +0.01, with z along the axis of Vzz. These counts move charge from anions to cations, so they compare only between sites with like neighbours, and to about 0.03 electron. A positive imbalance makes Vzz more positive, but uneven p orbitals, which aren't counted, often outweigh it.", "The gradient at Pt is what is left of large parts that cancel.", "At Y1, Y2, Zn and Al, a coarser mesh of k-points may change the gradient by up to a quarter, or by 0.04 × 10²¹ V/m² where it is small."]}, "run_times": {"this_property": ["r²SCAN single point with electric field gradients (8 atoms, 2,048 k-points): 32 s on 4 vCPUs (Intel Xeon).", "r²SCAN single point with electric field gradients on a coarser k-mesh as a check (8 atoms, 1,323 k-points): 62 s on 4 vCPUs (Intel Xeon).", "r²SCAN single point (8 atoms, 500 k-points): 15 s on 4 vCPUs (AMD EPYC).", "Together these used 7.3 vCPU-minutes."]}}